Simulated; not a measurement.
{"formula": "BaRu2C2", "space_group": "Fddd", "property": "relaxed structure and formation energy", "method": {"name": "r²SCAN", "program": "dft", "known_error": "On alloys and other crystals with few anions or none in our tests, it missed measured formation enthalpies by 0.05 eV per atom and volumes by 1.5% on average. Its competing phases and elements may have used any of our builds. Put on one zero, their energies agreed within 0.13 meV per atom in nine of ten, but about one magnetic run in fifty ended in another state."}, "notes": ["A learned potential took the relaxation's first steps, and DFT finished it. No distortion of lower symmetry was looked for, except any that an order of spins or orbitals brings, so the crystal may be unstable against one.", "The hull is built from a list of measured and predicted phases of these elements, in the same method. Most of those were relaxed by a learned potential and then loosely by DFT, which in a few left the potential's cell as it was.", "In our tests the cohesive energies of 22 transition metals missed by 0.4 eV per atom on average, and a compound carries its elements' errors in proportion.", "The states at the Fermi level are averaged over about 0.1 eV.", "The formation energy is relative to bcc Ba, hcp Ru and graphite.", "Our list of phases has no other structure of this formula, so none was compared."], "structure": {"origin_choice": 2, "cell": {"a": 6.244, "b": 9.27, "c": 10.231}, "sites": [["Ba", "8a", 0.125, 0.125, 0.125], ["Ru", "16g", 0.125, 0.125, 0.4922], ["C", "16f", 0.125, 0.4548, 0.125]], "relaxed_in": "r²SCAN", "before_relaxation": {"source": "a guess, made by putting other elements into a structure that a learned potential had relaxed, and scaling its cell", "space_group": "Fddd", "origin_choice": 2, "cell": {"a": 6.536, "b": 9.173, "c": 9.915}, "sites": [["Ba", "8a", 0.125, 0.125, 0.125], ["Ru", "16g", 0.125, 0.125, 0.4873], ["C", "16f", 0.125, 0.4402, 0.125]]}}, "values": {"formation_energy_eV_per_atom": 0.039, "energy_above_hull_meV_per_atom": 121, "cohesive_energy_eV_per_atom": 5.93, "band_gap_eV": 0.0, "states_at_fermi_level_per_eV_per_atom": 0.22, "unenhanced_sommerfeld_coefficient_mJ_per_K2_per_mol_of_atoms": 0.53, "density_g_per_cm3": 8.15, "volume_Å3_per_atom": 14.8, "magnetic_order": "none", "dimensions_of_bonding": 3, "is_polar": false, "nearest_neighbours_Å": {"Ru–C": 2.08, "Ba–Ru": 3.04}, "neighbours": {"Ba": "10 Ru (4 at 3.04, 4 at 3.40 and 2 at 3.76 Å), 6 C (2 at 3.06 and 4 at 3.09 Å) and 4 Ba at 3.79 Å [4 more C at 3.50 Å]", "Ru": "4 C (2 at 2.08 and 2 at 2.10 Å), 3 Ru (1 at 2.72 and 2 at 2.80 Å) and 5 Ba (2 at 3.04, 2 at 3.40 and 1 at 3.76 Å)", "C": "4 Ru (2 at 2.08 and 2 at 2.10 Å) and 3 Ba (1 at 3.06 and 2 at 3.09 Å)"}, "lowest_mixture_of_other_formulas": [{"formula": "Ba2C3", "space_group": "C2/m", "share_of_atoms": 0.444, "formation_energy_eV_per_atom": -0.136, "structure_is_from": "our own calculations"}, {"formula": "Ru", "share_of_atoms": 0.4}, {"formula": "BaC6", "space_group": "P6_3/mmc", "share_of_atoms": 0.156, "formation_energy_eV_per_atom": -0.142, "structure_is_from": "the Materials Project"}], "energy_above_that_mixture_meV_per_atom": 121}, "notes_on_the_results": {"notes": ["Through its 6 C, Ba shares edges with 4 Ba and 6 Ru, and corners with 4 Ba (Ba–C–Ba 152°) and 12 Ru. Through its 4 C, Ru shares edges with 3 Ba and 3 Ru, and corners with 6 Ba and 6 Ru (Ru–C–Ru 130 to 139°).", "No lower state came from starting with parallel spins.", "It has no gap, as the valence and conduction bands overlap, by at least 0.56 eV."]}, "run_times": {"relaxation_and_ground_state": ["The learned potential PET-MAD, first guess at the structure, which DFT may not use (10 atoms): 12 s on 4 vCPUs (AMD EPYC).", "r²SCAN single point, 5 runs (10 atoms): from 9 s (240 k-points, light settings) to 16 s (576 k-points) on 4 vCPUs (AMD EPYC), summing to 66 s.", "r²SCAN relaxation (10 atoms, 256 k-points, 6 steps): 10 s on 16 vCPUs (AMD EPYC).", "r²SCAN single point with band energies, 2 runs (10 atoms, 7×7×7 k-mesh): 10 s (bands at 258 k-points) and 12 s (bands at 849 k-points) on 16 vCPUs (AMD EPYC).", "r²SCAN single point with band energies, 2 runs (10 atoms, 7×7×7 k-mesh): 12 s (bands at 7 k-points) and 13 s (bands at 45 k-points) on 4 vCPUs (AMD EPYC).", "Together these used 15 vCPU-minutes."]}}